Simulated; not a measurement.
{"formula": "Y6C3S2", "space_group": "C2/m", "property": "plasma frequency and Fermi velocity", "method": {"name": "r²SCAN", "program": "The DFT code and BoltzTraP2 26.3.1", "known_error": "In our tests on 28 metals, its plasma frequencies missed the measured ones by 13% in the median and were mostly too high, most of all in the magnets Fe and FeSn, at 1.7 and 2.6 times the measured."}, "notes": ["BoltzTraP2 interpolated the bands from 706 irreducible k-points. The sums over the Fermi surface are at 300 K, without spin–orbit coupling. The plasma frequency is Drude's, unscreened. All electrons are taken to have one mean free path λ, which isn't calculated. Correlations that make electrons heavier are left out.", "These are the figures of the magnetic order that is given, and can change much with that order."], "caution": "The crystal's structure or ground state is in some doubt; see the notes after the results.", "structure": {"cell": {"a": 6.389, "b": 11.059, "c": 6.7, "beta": 108.68}, "sites": [["Y", "4i", 0.2584, 0, 0.7946], ["Y", "8j", 0.2338, 0.1697, 0.2103], ["C", "2a", 0, 0, 0], ["C", "4g", 0, 0.3317, 0], ["S", "4h", 0, 0.1659, 0.5]], "relaxed_in": "r²SCAN", "starting_structure": "a calculated one from the Alexandria database"}, "values": {"plasma_frequency_eV": 2.21, "rms_fermi_velocity_1e5_m_per_s": 3.53, "resistivity_times_mean_free_path_1e-16_ohm_m2": 38.7, "lowest_plasma_frequency_eV": 2.03, "highest_plasma_frequency_eV": 2.47, "resistivity_times_mean_free_path_along_best_axis_1e-16_ohm_m2": 30.7, "resistivity_times_mean_free_path_along_worst_axis_1e-16_ohm_m2": 47.2, "spin_polarisation_of_current_percent": 11}, "ground_state": {"method": "r²SCAN", "program": "dft", "energy_above_hull_meV_per_atom": 0, "magnetic_order": "ferromagnetic", "kind_of_order_is_decided_in_this_method": false}, "notes_on_the_results": {"notes": ["The plasma frequency is 2.47 eV at 13° from [101], 2.12 at 10° from [10−1] and 2.03 along b, with a root mean square of 2.21.", "The resistivity times λ is 30.7 × 10⁻¹⁶ Ω m² at 9° from [101], 42.0 at 6° from [10−1] and 47.2 along b, with a harmonic mean of 38.7.", "The mean plasma frequency is 1.65 eV for the majority spin and 1.48 eV for the minority spin, which add in squares. In these sums the two spins have 0.10 and 0.20 states per eV and atom, with root-mean-square velocities of 4.49 and 2.90 × 10⁵ m/s. With one relaxation time, the current's spin polarisation is 11%, in favour of the majority spin.", "The remaining notes are on the crystal's structure and ground state.", "The magnetic order is undecided, since no order with opposed spins was tried. DFT often gives a metal weak moments that the real one lacks, so this one's may not be real."]}, "run_times": {"this_property": ["r²SCAN single point with band energies, 5 runs (11 atoms, 448 k-points, spin-polarised): from 25 s (bands at 107 k-points) to 46 s (bands at 320 k-points) on 16 vCPUs (AMD EPYC), summing to 2.9 min.", "BoltzTraP2, band interpolation and Boltzmann transport, 3 runs (11 atoms, 7 bands): from 4 s (107 irreducible k-points) to 6 s (706 irreducible k-points) on 4 vCPUs (AMD EPYC), summing to 14 s.", "Together these used 48 vCPU-minutes."]}}